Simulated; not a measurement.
{"formula": "InP", "crystal": "InP", "space_group": "F-43m", "property": "how much a point defect lowers the lattice thermal conductivity", "of": {"defect": "Hf on In's site", "site": "4a (0, 0, 0)", "charge": 1, "unpaired_electrons": 0, "guest's_distance_from_that_site_in_r²SCAN_Å": 0.01, "masses_amu": {"Hf": 178.5, "In": 114.8}, "1e20_per_cm3_as_percent_of_the_atoms": 0.26}, "series": ["Defects on In's site in InP, at a charge of +1, as scatterers of heat", "Hf on In's site in InP, at each charge, as a scatterer of heat", "Hf on In's site in different crystals, at a charge of +1, as a scatterer of heat"], "method": {"programs": "VASP 6.6.1 for the forces, phono3py 4.13 for three-phonon scattering and the Boltzmann equation, FourPhonon 1.3 for four-phonon scattering, and our own scripts for the sum over the three lowest branches, isotope scattering (by Tamura's formula), relaxations, force constants and T-matrix", "steps": ["The defect's spin and starting structure were taken from a separate search of ours in VASP, among several structures. By that search's energies in r²SCAN+rVV10, set against HSE06's band edges, this is its stable charge for Fermi levels from 0 to 1.41 eV above the valence-band top, in a gap of 1.42 eV.", "It was relaxed in r²SCAN in supercells of 64 and 216 sites, and from r²SCAN's structure in HSE06 and in PBEsol in 64, each at that method's own lattice constants, in a uniform background charge. Since one k-point can distort a defect in the small supercell, r²SCAN relaxed it there with 4 symmetric ones, and the force that one alone then leaves was taken out of the other two methods' relaxations. Its distances and stretching constants are given for the large supercell in r²SCAN, and for the small one in the other two.", "In each of those, force constants were calculated for the guest and its first neighbours, and for any far-moved or spin-bearing atoms and their neighbours, by moves of ±0.02 Å, with symmetry used for equivalent atoms. In r²SCAN's small supercell that was done for the nearest 17 atoms, out to about the second neighbours, and every method takes the outer ones' part from there. HSE06 and PBEsol take the change from the small supercell to the large one from r²SCAN. Further out, to about 12 Å, the change in the force constants comes from the defect's strain and the pure crystal's third-order constants.", "Each phonon's rate of scattering is the T-matrix's, which holds to all orders for one defect in an endless crystal (after Mingo and others, 2010). It's averaged over the defect's orientations, multiplied by the concentration, and added to the phonon's other rates. A rate that is given for a frequency is a weighted mean over the phonons within about 12% of it, each scaled to it as the fourth power (or within about 20% and as the square, for the pure crystal's). So near a sharp resonance it can be far from the rate at that very frequency. Mass and bonds interfere, so their separate parts don't add up to the whole. A resonance here is a frequency at which one scattering channel's phase shift rises through an odd multiple of π/2, where that channel scatters as strongly as it can. It may be sharp or very broad, and is counted only if the shift goes on by at least 0.1π before it falls back. The shifts are found with the crystal's spectrum smoothed over about 0.2% of its highest frequency, so a resonance that needs a sharper feature of that spectrum, such as a flat band's edge, isn't counted. In 200 tests on coarser grids of frequencies and wavevectors, 96% gave the same result within 3%. In the others the lowest resonance moved by up to 60%, or was found on only one grid.", "The pure crystal was relaxed in each method, at 0 K and with no thermal expansion. HSE06's was relaxed in r²SCAN with the hybrid's change in the forces and stress added, as found in a supercell of 64 atoms.", "Its harmonic force constants come from moving each atom by ±0.02 Å, in r²SCAN in a supercell of 216 atoms. HSE06's and PBEsol's are those, plus the method's own difference from r²SCAN in 64 atoms. Each supercell has one k-point, away from Γ, and a cutoff of 420 eV. The host's In has its d shell in the PAW core. The dipoles' long-range part has VASP's Born charges in PBEsol, and the electronic permittivity in r²SCAN from our DFT code. It's multiplied by 1.01 in HSE06 and 0.87 in PBEsol, as fitted to their distant force constants.", "Its third- and fourth-order constants were fitted to the forces in small, randomly shaken supercells, in r²SCAN and in PBEsol. HSE06 has no fit of its own. It takes r²SCAN's, with the third order multiplied by 1.04, the ratio of the two methods' cubic forces in one shaken supercell.", "The conductivity is the lattice's alone, with three-phonon, four-phonon and natural isotope scattering, and is a mean over directions unless one is named. Relaxation times were summed over a mesh of 29,791 wavevectors, except in the three lowest branches, which our own script summed over 6,000 distinct ones that crowd towards Γ. There the three- and four-phonon rates are interpolated, with the three-phonon ones near Γ calculated on meshes two and four times as fine. For longer waves than were calculated, both are taken to fall as the square of the frequency. What the full solution of the Boltzmann equation adds to the relaxation times' result was taken from a mesh of 9,261 wavevectors, and the tunnelling between branches was added."], "known_error": "This method missed our pass mark against measurements at 300 K. For 11 impurities that give few free carriers, r²SCAN's added thermal resistivity is typically off by a factor of 1.6, either way, where the mark was 1.5. The worst three are off by 2.5 to 3, and the conductivity itself typically by 22%. Of 21 pairs of their samples that differ clearly, 15 are in the right order. A twelfth impurity gave no result. It's much worse for dopants that give free carriers. For five in Si, 3C-SiC and GaN, the measured added resistivity is typically four times r²SCAN's, and can be far more, probably because the carriers' own scattering is left out. So these values aren't those of a crystal with that many free carriers. The change in the force constants is cut off beyond the nearest atoms, in every method alike. Against r²SCAN's own forces for a frozen sound wave, on ten dopants, that put the bonds' part of the scattering off by about 10% in the middle of the acoustic band, and by a typical factor of 1.5 (2.7 at worst) at the lowest frequencies tested, either way. Against published calculations of 12 defects, r²SCAN's added resistivity is within 40% for nine. For three shallow dopants it's about two to four times smaller than theirs, which we haven't explained."}, "results": {"r²SCAN": {"mean_conductivity_at_300_K_without_free_carriers_W_per_m_K": {"pure": 63.4, "1e17 per cm³": 63.3, "1e18 per cm³": 62.3, "1e19 per cm³": 54.5, "1e20 per cm³": 31.6, "1e21 per cm³": 12.8}, "defects_per_cm3_that_lower_it_by": {"a tenth": 6.5e+18, "half": 9.9e+19}, "with_1e20_defects_per_cm3": {"fall_at_300_K_percent": 50, "added_thermal_resistivity_at_300_K_m_K_per_kW": 16, "conductivity_at_300_K_with_part_of_the_scattering_W_per_m_K": {"the change of mass alone": 35.5, "the change of the bonds alone": 34.8}, "other_conductivities_W_per_m_K": {"at 200 K": {"pure": 114, "with_defects": 44.2}, "at 400 K": {"pure": 41.8, "with_defects": 24.6}, "at 600 K": {"pure": 23.1, "with_defects": 16.6}, "with boundaries that limit free paths to 20 nm, at 300 K": {"pure": 5.05, "with_defects": 4.28}, "with boundaries that limit free paths to 100 nm, at 300 K": {"pure": 14.2, "with_defects": 10.1}, "with boundaries that limit free paths to 1000 nm, at 300 K": {"pure": 36.9, "with_defects": 20.1}}, "below_which_half_of_the_heat_is_carried_by_relaxation_times_at_300_K": {"frequency_THz": {"pure": 1.5}, "free_path_nm": {"pure": 620}}, "mean_scattering_rates_of_phonons_at_300_K_per_ns": {"0.5 THz": {"by_the_defects": 0.054, "by_their_mass_alone": 0.017, "by_their_bonds_alone": 0.038, "in_the_pure_crystal": 1.2}, "1 THz": {"by_the_defects": 1.4, "by_their_mass_alone": 0.5, "by_their_bonds_alone": 0.97, "in_the_pure_crystal": 5.0}, "1.5 THz": {"by_the_defects": 13, "by_their_mass_alone": 11, "by_their_bonds_alone": 9.9, "in_the_pure_crystal": 5.9}, "2 THz": {"by_the_defects": 24, "by_their_mass_alone": 19, "by_their_bonds_alone": 30, "in_the_pure_crystal": 20}}}, "lowest_resonance": "none up to 3.2 THz, below which over 90% of the pure crystal's heat is carried", "the_guest's_neighbours": [{"to": "4 P", "distance_Å": 2.51, "stretching_constant_eV_per_Å2": 8.1}], "In's_neighbours_in_the_pure_crystal": [{"to": "4 P", "distance_Å": 2.58, "stretching_constant_eV_per_Å2": 5.6}], "principal_stiffnesses_against_moving_that_atom_alone_eV_per_Å2": {"Hf": [14.1, 14.1, 14.1], "In in the pure crystal": [9.1, 9.1, 9.1]}}, "HSE06": {"mean_conductivity_at_300_K_without_free_carriers_W_per_m_K": {"pure": 70.2, "1e17 per cm³": 70.0, "1e18 per cm³": 68.7, "1e19 per cm³": 58.9, "1e20 per cm³": 32.9, "1e21 per cm³": 13.0}, "defects_per_cm3_that_lower_it_by": {"a tenth": 5.5e+18, "half": 8.3e+19}, "with_1e20_defects_per_cm3": {"fall_at_300_K_percent": 53, "added_thermal_resistivity_at_300_K_m_K_per_kW": 16, "conductivity_at_300_K_with_part_of_the_scattering_W_per_m_K": {"the change of mass alone": 38.9, "the change of the bonds alone": 37.1}, "other_conductivities_W_per_m_K": {"at 200 K": {"pure": 124, "with_defects": 45.7}, "at 400 K": {"pure": 46.4, "with_defects": 25.8}, "at 600 K": {"pure": 26.5, "with_defects": 17.8}, "with boundaries that limit free paths to 20 nm, at 300 K": {"pure": 5.17, "with_defects": 4.31}, "with boundaries that limit free paths to 100 nm, at 300 K": {"pure": 14.8, "with_defects": 10.2}, "with boundaries that limit free paths to 1000 nm, at 300 K": {"pure": 39.8, "with_defects": 20.5}}, "below_which_half_of_the_heat_is_carried_by_relaxation_times_at_300_K": {"frequency_THz": {"pure": 1.6}, "free_path_nm": {"pure": 690}}, "mean_scattering_rates_of_phonons_at_300_K_per_ns": {"0.5 THz": {"by_the_defects": 0.053, "by_their_mass_alone": 0.015, "by_their_bonds_alone": 0.039, "in_the_pure_crystal": 1.1}, "1 THz": {"by_the_defects": 1.3, "by_their_mass_alone": 0.42, "by_their_bonds_alone": 0.92, "in_the_pure_crystal": 4.9}, "1.5 THz": {"by_the_defects": 12, "by_their_mass_alone": 8.0, "by_their_bonds_alone": 8.2, "in_the_pure_crystal": 4.6}, "2 THz": {"by_the_defects": 28, "by_their_mass_alone": 23, "by_their_bonds_alone": 28, "in_the_pure_crystal": 17}}}, "lowest_resonance": "none up to 3.5 THz, below which over 90% of the pure crystal's heat is carried", "the_guest's_neighbours": [{"to": "4 P", "distance_Å": 2.52, "stretching_constant_eV_per_Å2": 8.0}], "In's_neighbours_in_the_pure_crystal": [{"to": "4 P", "distance_Å": 2.56, "stretching_constant_eV_per_Å2": 5.8}], "principal_stiffnesses_against_moving_that_atom_alone_eV_per_Å2": {"Hf": [14.2, 14.2, 14.2], "In in the pure crystal": [9.4, 9.4, 9.4]}}, "PBEsol": {"mean_conductivity_at_300_K_without_free_carriers_W_per_m_K": {"pure": 52.4, "1e17 per cm³": 52.3, "1e18 per cm³": 51.2, "1e19 per cm³": 43.4, "1e20 per cm³": 24.5, "1e21 per cm³": 10.5}, "defects_per_cm3_that_lower_it_by": {"a tenth": 4.9e+18, "half": 8.1e+19}, "with_1e20_defects_per_cm3": {"fall_at_300_K_percent": 53, "added_thermal_resistivity_at_300_K_m_K_per_kW": 22, "conductivity_at_300_K_with_part_of_the_scattering_W_per_m_K": {"the change of mass alone": 31.0, "the change of the bonds alone": 26.5}, "other_conductivities_W_per_m_K": {"at 200 K": {"pure": 97.6, "with_defects": 34.7}, "at 400 K": {"pure": 34.2, "with_defects": 19.0}, "at 600 K": {"pure": 18.5, "with_defects": 12.8}, "with boundaries that limit free paths to 20 nm, at 300 K": {"pure": 4.65, "with_defects": 3.74}, "with boundaries that limit free paths to 100 nm, at 300 K": {"pure": 12.4, "with_defects": 8.07}, "with boundaries that limit free paths to 1000 nm, at 300 K": {"pure": 30.6, "with_defects": 15.1}}, "below_which_half_of_the_heat_is_carried_by_relaxation_times_at_300_K": {"frequency_THz": {"pure": 1.4}, "free_path_nm": {"pure": 630}}, "mean_scattering_rates_of_phonons_at_300_K_per_ns": {"0.5 THz": {"by_the_defects": 0.093, "by_their_mass_alone": 0.02, "by_their_bonds_alone": 0.073, "in_the_pure_crystal": 1.5}, "1 THz": {"by_the_defects": 2.7, "by_their_mass_alone": 0.67, "by_their_bonds_alone": 2.2, "in_the_pure_crystal": 4.5}, "1.5 THz": {"by_the_defects": 31, "by_their_mass_alone": 18, "by_their_bonds_alone": 28, "in_the_pure_crystal": 9.6}, "2 THz": {"by_the_defects": 35, "by_their_mass_alone": 13, "by_their_bonds_alone": 46, "in_the_pure_crystal": 27}}}, "lowest_resonance": "none up to 2.9 THz, below which over 90% of the pure crystal's heat is carried", "the_guest's_neighbours": [{"to": "4 P", "distance_Å": 2.51, "stretching_constant_eV_per_Å2": 8.1}], "In's_neighbours_in_the_pure_crystal": [{"to": "4 P", "distance_Å": 2.57, "stretching_constant_eV_per_Å2": 5.6}], "principal_stiffnesses_against_moving_that_atom_alone_eV_per_Å2": {"Hf": [13.8, 13.8, 13.8], "In in the pure crystal": [8.9, 8.9, 8.9]}}}, "agreement": "At 300 K, 1e20 of these defects per cm³ lower the mean conductivity by 50% in r²SCAN, 53% in HSE06 and 53% in PBEsol. So the methods roughly agree on the added resistivity, whose largest value is 1.37 times the smallest. Beside that of the In that it replaces, the guest's mean stiffness is 55% higher in r²SCAN, 51% higher in HSE06 and 55% higher in PBEsol. In every method the changes of mass and of the bonds scatter about equally. None of them has a resonance in the range that was searched.", "structure": {"host": {"cell_in_Å": {"r²SCAN": {"a": 5.947}, "HSE06": {"a": 5.922}, "PBEsol": {"a": 5.932}}, "sites_in_r²SCAN": [["In", "4a", 0.0, 0.0, 0.0], ["P", "4c", 0.25, 0.25, 0.25]], "starting_structure": "a measured one from the Crystallography Open Database"}, "the_guest's_place_in_r²SCAN_as_fractions_of_the_cell": [0.001, 0.001, 0.999], "nearby_atoms_in_r²SCAN_in_Å_from_the_guest_with_x_along_a_and_y_in_the_plane_of_a_and_b": [["Hf", 0.0, 0.0, 0.0], ["P", 1.45, 1.45, 1.46], ["P", -1.45, -1.45, 1.45], ["P", -1.46, 1.45, -1.45], ["P", 1.45, -1.46, -1.45], ["In", 2.98, 2.98, -0.02], ["In", -2.99, -0.02, -2.98], ["In", 0.02, 2.98, -2.98], ["In", 2.98, -0.03, 2.99], ["In", 2.98, -2.99, 0.02], ["In", -0.03, -2.99, -2.98], ["In", 2.98, 0.02, -2.98], ["In", -2.99, 2.98, 0.02], ["In", -0.03, 2.98, 2.99], ["In", -2.99, -2.99, -0.02], ["In", 0.02, -2.99, 2.99], ["In", -2.99, 0.02, 2.99]]}, "notes": {"on all the methods": ["These values are for this defect alone, spread at random, with no clusters or precipitates. The higher concentrations may be far more than the crystal can dissolve.", "A charged defect comes with free carriers or with other defects that balance its charge, and their own scattering is left out, as is any heat that carriers conduct. For a shallow dopant, the free carriers can scatter more than the dopant does.", "The charge's pull on the ions is included only within the supercell. In 16 tests in r²SCAN, carrying it on to 11 Å by Coulomb's law typically raised the added resistivity by about 10% (from −4 to +21%), so it's probably a little low here, unless other charges screen that pull. The rates at the lowest frequencies typically rose by half, and at most nearly threefold, while some others fell. In 56 more tests it moved the lowest resonance by over 10% in about a tenth, and at most by a factor of two.", "Spin–orbit coupling is left out.", "In r²SCAN, the added resistivity at 1e20 per cm³ changes by 1.6% without the finest mesh of wavevectors, by relaxation times, and by 8.6% if the second neighbours' own force constants come from the strain alone.", "The pure crystal's own force constants and scattering rates were calculated once beforehand, in 161 core-hours, which the runs below leave out.", "VASP prints its BRMIX warning once in a charged cell's first, rough run, since that starts from neutral atoms' density. That one is harmless."]}, "run_times": ["r²SCAN relaxation in VASP, 2 runs (64 to 216 atoms): 367 to 1,343 s each on 32 vCPUs (AMD EPYC, Intel Xeon).", "r²SCAN relaxation in VASP (64 atoms): 52 s on 16 vCPUs (AMD EPYC).", "r²SCAN force constants in VASP (64 atoms): 597 s on 16 vCPUs (AMD EPYC).", "the change in the force constants, and the supercell's stability, 4 runs: 1 to 2 s each on 4 vCPUs (AMD EPYC, Intel Xeon).", "r²SCAN force constants in VASP, 2 runs (216 atoms): 1,181 to 3,018 s each on 32 vCPUs (AMD EPYC).", "the T-matrix, and the Boltzmann equation in phono3py, 3 runs: 281 to 337 s each on 16 vCPUs (AMD EPYC, Intel Xeon).", "the scattering's phase shifts, for any resonances, 3 runs: 84 to 86 s each on 16 vCPUs (AMD EPYC, Intel Xeon).", "HSE06 relaxation in VASP (64 atoms): 333 s on 16 vCPUs (AMD EPYC).", "HSE06 force constants in VASP (64 atoms): 1,831 s on 16 vCPUs (Intel Xeon).", "PBEsol relaxation in VASP (64 atoms): 196 s on 16 vCPUs (AMD EPYC).", "PBEsol force constants in VASP (64 atoms): 193 s on 16 vCPUs (Intel Xeon)."]}